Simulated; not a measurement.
{"material": "monolayer InSe on Ag(111)", "family": "contacts to monolayer semiconductors", "design": {"channel": "InSe", "contact": "Ag", "face": null}, "system": "monolayer InSe on Ag(111)", "channel": "InSe", "contact": "Ag", "contact_structure": "fcc", "contact_face": "(111)", "method": "One unstrained sheet on a slab of the contact, relaxed in r²SCAN+rVV10 by our DFT code, with 0.1 eV of Gaussian smearing, from a structure that the learned potential PET-MAD had chosen and relaxed. The free sheet's HSE06 band edges, with spin–orbit shifts from r²SCAN in VASP, are placed by the electrostatic potential at the sheet's innermost atoms. The values are the cells' weighted mean.", "check_against_measurements": {"summary": "Against published spectra of 18 monolayers on clean conductors (such as those of Bruix et al.), hole barriers were 0.20 eV off (root mean square, and 0.64 at worst), and the change from one channel to another 0.13 eV off, while three monolayer transistors' electron barriers (Xing et al. and Liu et al.) were 0.16 to 0.63 eV under the calculated ones. The change from one contact to another is much less sure: in those spectra it was 0.23 eV off, no better than predicting no change (0.20), and in devices, mostly of thicker flakes that were calculated as one sheet, it was 0.34 eV off against 0.42, a gain that rests on one laboratory's series, with only 5 of 14 large calculated changes measured at half their size or more. One more measured contact gave no result, as its relaxation didn't settle. A later comparison, with one spectrum each of MoSSe, WSSe, PtTe₂, phosphorene, arsenene and PbI₂ (such as that of Sakano et al.), was worse: their hole barriers were 0.38 eV off (0.73 for phosphorene), and a change of channel 0.41 eV, against 0.73 for predicting none. Beyond those, only the dichalcogenides of Mo and W, PtSe₂, InSe and GaSe were compared. The other properties, the metallic compounds and most of the other contacts weren't.", "properties": {"electron barrier": {"bar": "missed, with an error of 0.23 eV in a change of contact in spectra, against 0.20 for predicting no change, though it met the bar in devices and, over all the spectra, for a change of channel", "least_change_taken_as_resolved": "0.45 eV"}, "hole barrier": {"bar": "missed, with an error of 0.23 eV in a change of contact in spectra, against 0.20 for predicting no change, though it met the bar in devices and, over all the spectra, for a change of channel", "least_change_taken_as_resolved": "0.45 eV"}}, "failed": {"a barrier's change between two contacts, against spectra": "an error in a change of 0.23 eV, against a bar of 0.40 and 0.20 for predicting no change, though it beat that against devices"}}, "limits": "This is an ideal, clean and static contact to an undoped sheet, unlike a metal that is evaporated straight onto one. The free sheet's edges are moved rigidly, which leaves out the contact's screening of the gap and the mixing of their states. Barriers read from transistors can be far lower. Only pure Fe, Co and Ni have spin, and no charge density wave is looked for, though a contact's free top layer can relax into one. The sheet can shift one thin slab's work function by up to about 0.3 eV.", "caution": "Some of these results are doubtful; see the notes after them.", "definitions": "The electron barrier is the sheet's conduction edge less the Fermi level, and the hole barrier the Fermi level less its valence edge. The spacing is between the two facing planes of atoms. The work of separation parts the two without letting either relax.", "free_sheet": {"structure": "GaSe type", "lattice_A": [4.007, 4.007], "ionisation_energy_eV": 6.473, "electron_affinity_eV": 4.061}, "values": {"electron_barrier_eV": 0.152, "hole_barrier_eV": 2.26, "work_function_of_slab_underside_eV": 4.357, "vacuum_level_change_on_adding_sheet_eV": -0.069, "rigid_work_of_separation_J_per_m2": 0.587, "spacing_between_outer_planes_A": 2.683}, "cells": [{"contact_thickness": "4 planes", "contact_strains": [0.0201, 0.0201], "area_A2": 97.34, "weight": 0.5, "values": {"electron_barrier_eV": 0.134, "hole_barrier_eV": 2.278, "work_function_of_slab_underside_eV": 4.348, "vacuum_level_change_on_adding_sheet_eV": -0.07, "rigid_work_of_separation_J_per_m2": 0.605, "spacing_between_outer_planes_A": 2.673}, "largest_force_eV_per_A": 0.021, "structure_from_learned_potential": {"cell_A": [[-2.004, 10.411, 0.0], [-8.014, -6.941, 0.0], [0.0, 0.0, 29.141]], "symbols": ["In", "In", "Se", "Se", "In", "In", "Se", "Se", "In", "In", "Se", "Se", "In", "In", "Se", "Se", "In", "In", "Se", "Se", "In", "In", "Se", "Se", "In", "In", "Se", "Se", "Ag", "Ag", "Ag", "Ag", "Ag", "Ag", "Ag", "Ag", "Ag", "Ag", "Ag", "Ag", "Ag", "Ag", "Ag", "Ag", "Ag", "Ag", "Ag", "Ag", "Ag", "Ag", "Ag", "Ag", "Ag", "Ag", "Ag", "Ag", "Ag", "Ag", "Ag", "Ag", "Ag", "Ag", "Ag", "Ag", "Ag", "Ag", "Ag", "Ag", "Ag", "Ag", "Ag", "Ag", "Ag", "Ag", "Ag", "Ag", "Ag", "Ag", "Ag", "Ag"], "positions_A": [[-14.968, -1.337, 20.856], [-14.964, -1.367, 18.029], [-14.973, 0.974, 22.137], [-14.962, 0.976, 16.738], [-16.976, 2.135, 20.862], [-16.991, 2.127, 18.038], [-16.971, 4.452, 22.131], [-16.965, 4.429, 16.669], [-12.962, 2.138, 20.879], [-12.961, 2.127, 18.07], [-12.964, 4.459, 22.137], [-12.963, 4.428, 16.717], [-14.968, 5.611, 20.855], [-14.98, 5.597, 18.028], [-14.966, 7.922, 22.133], [-14.96, 7.914, 16.666], [-8.954, 2.138, 20.849], [-8.949, 2.137, 18.015], [-8.958, 4.447, 22.13], [-8.962, 4.447, 16.655], [-10.959, 5.611, 20.855], [-10.949, 5.605, 18.027], [-10.962, 7.918, 22.141], [-10.96, 7.909, 16.651], [-12.959, 9.074, 20.855], [-12.96, 9.055, 18.028], [-12.954, 11.387, 22.135], [-12.978, 11.382, 16.71], [-0.003, 0.001, 13.98], [-1.239, 2.669, 13.97], [-2.93, 0.264, 13.992], [-4.621, -2.133, 14.0], [-6.313, -4.54, 13.979], [-2.46, 5.346, 13.967], [-4.165, 2.936, 13.979], [-5.858, 0.53, 13.985], [-7.548, -1.877, 13.976], [-3.704, 8.01, 13.99], [-5.391, 5.609, 13.984], [-7.089, 3.202, 13.965], [-8.787, 0.806, 13.978], [-8.631, 2.492, 11.667], [-7.86, -5.25, 11.667], [-1.541, -0.712, 11.667], [-5.24, 7.296, 11.667], [-6.935, 4.894, 11.667], [-1.079, 4.36, 11.667], [-2.774, 1.958, 11.667], [-4.47, -0.445, 11.667], [-6.165, -2.847, 11.667], [-2.312, 7.03, 11.667], [-4.007, 4.627, 11.667], [-5.702, 2.224, 11.667], [-7.398, -0.178, 11.667], [-7.244, 1.513, 9.335], [-8.477, 4.182, 9.335], [-2.158, 8.72, 9.335], [-3.853, 6.318, 9.335], [-5.548, 3.915, 9.335], [-7.706, -3.559, 9.335], [-1.387, 0.979, 9.335], [-3.082, -1.424, 9.335], [-4.778, -3.826, 9.335], [-8.939, -0.89, 9.335], [-2.62, 3.648, 9.335], [-4.315, 1.246, 9.335], [-6.011, -1.157, 9.335], [-5.857, 0.534, 7.0], [-7.09, 3.203, 7.0], [-8.785, 0.801, 7.0], [-2.466, 5.339, 7.0], [-4.161, 2.936, 7.0], [-6.319, -4.538, 7.0], [0.0, 0.0, 7.0], [-3.699, 8.008, 7.0], [-5.394, 5.606, 7.0], [-7.552, -1.869, 7.0], [-1.233, 2.669, 7.0], [-2.928, 0.267, 7.0], [-4.624, -2.136, 7.0]]}, "structure_after_dft": {"cell_A": [[-2.004, 10.411, 0.0], [-8.014, -6.941, 0.0], [0.0, 0.0, 29.141]], "symbols": ["In", "In", "Se", "Se", "In", "In", "Se", "Se", "In", "In", "Se", "Se", "In", "In", "Se", "Se", "In", "In", "Se", "Se", "In", "In", "Se", "Se", "In", "In", "Se", "Se", "Ag", "Ag", "Ag", "Ag", "Ag", "Ag", "Ag", "Ag", "Ag", "Ag", "Ag", "Ag", "Ag", "Ag", "Ag", "Ag", "Ag", "Ag", "Ag", "Ag", "Ag", "Ag", "Ag", "Ag", "Ag", "Ag", "Ag", "Ag", "Ag", "Ag", "Ag", "Ag", "Ag", "Ag", "Ag", "Ag", "Ag", "Ag", "Ag", "Ag", "Ag", "Ag", "Ag", "Ag", "Ag", "Ag", "Ag", "Ag", "Ag", "Ag", "Ag", "Ag"], "positions_A": [[-14.968, -1.343, 20.773], [-14.963, -1.361, 17.978], [-14.979, 0.968, 22.053], [-14.959, 0.981, 16.705], [-16.977, 2.13, 20.772], [-16.994, 2.136, 17.978], [-16.971, 4.446, 22.042], [-16.971, 4.438, 16.626], [-12.963, 2.129, 20.81], [-12.961, 2.134, 18.03], [-12.959, 4.457, 22.05], [-12.965, 4.432, 16.685], [-14.967, 5.602, 20.771], [-14.985, 5.601, 17.976], [-14.966, 7.915, 22.044], [-14.964, 7.914, 16.624], [-8.955, 2.13, 20.764], [-8.95, 2.148, 17.966], [-8.96, 4.441, 22.04], [-8.957, 4.451, 16.609], [-10.957, 5.604, 20.762], [-10.943, 5.615, 17.964], [-10.962, 7.911, 22.046], [-10.96, 7.917, 16.596], [-12.961, 9.065, 20.764], [-12.96, 9.056, 17.967], [-12.95, 11.374, 22.049], [-12.979, 11.39, 16.679], [-0.008, -0.004, 13.975], [-1.238, 2.665, 13.964], [-2.932, 0.264, 13.983], [-4.625, -2.137, 13.983], [-6.318, -4.535, 13.973], [-2.467, 5.341, 13.965], [-4.162, 2.936, 13.97], [-5.852, 0.528, 13.979], [-7.549, -1.871, 13.97], [-3.702, 8.008, 13.983], [-5.396, 5.613, 13.978], [-7.093, 3.201, 13.961], [-8.787, 0.798, 13.969], [-8.631, 2.492, 11.68], [-7.86, -5.25, 11.68], [-1.541, -0.712, 11.68], [-5.24, 7.296, 11.68], [-6.935, 4.894, 11.68], [-1.079, 4.36, 11.68], [-2.774, 1.958, 11.68], [-4.47, -0.445, 11.68], [-6.165, -2.847, 11.68], [-2.312, 7.03, 11.68], [-4.007, 4.627, 11.68], [-5.702, 2.224, 11.68], [-7.398, -0.178, 11.68], [-7.244, 1.513, 9.382], [-8.477, 4.182, 9.382], [-2.158, 8.72, 9.382], [-3.853, 6.318, 9.382], [-5.548, 3.915, 9.382], [-7.706, -3.559, 9.382], [-1.387, 0.979, 9.382], [-3.082, -1.424, 9.382], [-4.778, -3.826, 9.382], [-8.939, -0.89, 9.382], [-2.62, 3.648, 9.382], [-4.315, 1.246, 9.382], [-6.011, -1.157, 9.382], [-5.857, 0.534, 7.078], [-7.09, 3.203, 7.078], [-8.785, 0.801, 7.078], [-2.466, 5.339, 7.078], [-4.161, 2.936, 7.078], [-6.319, -4.538, 7.078], [0.0, 0.0, 7.078], [-3.699, 8.008, 7.078], [-5.394, 5.606, 7.078], [-7.552, -1.869, 7.078], [-1.233, 2.669, 7.078], [-2.928, 0.267, 7.078], [-4.624, -2.136, 7.078]]}}, {"contact_thickness": "5 planes", "contact_strains": [0.0201, 0.0201], "area_A2": 97.34, "weight": 0.5, "values": {"electron_barrier_eV": 0.17, "hole_barrier_eV": 2.242, "work_function_of_slab_underside_eV": 4.365, "vacuum_level_change_on_adding_sheet_eV": -0.068, "rigid_work_of_separation_J_per_m2": 0.569, "spacing_between_outer_planes_A": 2.693}, "largest_force_eV_per_A": 0.034, "structure_from_learned_potential": {"cell_A": [[-2.004, 10.411, 0.0], [-8.014, -6.941, 0.0], [0.0, 0.0, 31.489]], "symbols": ["In", "In", "Se", "Se", "In", "In", "Se", "Se", "In", "In", "Se", "Se", "In", "In", "Se", "Se", "In", "In", "Se", "Se", "In", "In", "Se", "Se", "In", "In", "Se", "Se", "Ag", "Ag", "Ag", "Ag", "Ag", "Ag", "Ag", "Ag", "Ag", "Ag", "Ag", "Ag", "Ag", "Ag", "Ag", "Ag", "Ag", "Ag", "Ag", "Ag", "Ag", "Ag", "Ag", "Ag", "Ag", "Ag", "Ag", "Ag", "Ag", "Ag", "Ag", "Ag", "Ag", "Ag", "Ag", "Ag", "Ag", "Ag", "Ag", "Ag", "Ag", "Ag", "Ag", "Ag", "Ag", "Ag", "Ag", "Ag", "Ag", "Ag", "Ag", "Ag", "Ag", "Ag", "Ag", "Ag", "Ag", "Ag", "Ag", "Ag", "Ag", "Ag", "Ag", "Ag", "Ag"], "positions_A": [[-7.645, 5.027, 23.205], [-7.627, 5.02, 20.376], [-7.657, 7.334, 24.489], [-7.643, 7.326, 19.007], [-9.65, 8.493, 23.194], [-9.647, 8.476, 20.364], [-9.643, 10.798, 24.489], [-9.66, 10.796, 19.021], [-5.651, 8.49, 23.22], [-5.653, 8.467, 20.402], [-5.651, 10.808, 24.489], [-5.636, 10.785, 19.072], [-7.651, 11.964, 23.203], [-7.662, 11.96, 20.374], [-7.647, 14.276, 24.479], [-7.646, 14.263, 19.001], [-1.632, 8.49, 23.228], [-1.624, 8.476, 20.414], [-1.632, 10.81, 24.488], [-1.647, 10.791, 19.091], [-3.643, 11.97, 23.225], [-3.652, 11.959, 20.411], [-3.639, 14.288, 24.486], [-3.635, 14.254, 19.02], [-5.644, 15.432, 23.2], [-5.644, 15.404, 20.37], [-5.648, 17.74, 24.487], [-5.637, 17.75, 19.074], [-0.007, -0.002, 16.353], [-1.24, 2.667, 16.335], [-2.929, 0.263, 16.347], [-4.625, -2.141, 16.334], [-6.326, -4.538, 16.331], [-2.467, 5.34, 16.332], [-4.168, 2.93, 16.325], [-5.858, 0.532, 16.332], [-7.554, -1.868, 16.314], [-3.7, 8.012, 16.35], [-5.389, 5.605, 16.329], [-7.098, 3.21, 16.332], [-8.785, 0.804, 16.335], [-8.631, 2.492, 14.018], [-7.86, -5.25, 14.018], [-1.541, -0.712, 14.018], [-5.24, 7.296, 14.018], [-6.935, 4.894, 14.018], [-1.079, 4.36, 14.018], [-2.774, 1.958, 14.018], [-4.47, -0.445, 14.018], [-6.165, -2.847, 14.018], [-2.312, 7.03, 14.018], [-4.007, 4.627, 14.018], [-5.702, 2.224, 14.018], [-7.398, -0.178, 14.018], [-7.244, 1.513, 11.679], [-8.477, 4.182, 11.679], [-2.158, 8.72, 11.679], [-3.853, 6.318, 11.679], [-5.548, 3.915, 11.679], [-7.706, -3.559, 11.679], [-1.387, 0.979, 11.679], [-3.082, -1.424, 11.679], [-4.778, -3.826, 11.679], [-8.939, -0.89, 11.679], [-2.62, 3.648, 11.679], [-4.315, 1.246, 11.679], [-6.011, -1.157, 11.679], [-5.857, 0.534, 9.337], [-7.09, 3.203, 9.337], [-8.785, 0.801, 9.337], [-2.466, 5.339, 9.337], [-4.161, 2.936, 9.337], [-6.319, -4.538, 9.337], [0.0, 0.0, 9.337], [-3.699, 8.008, 9.337], [-5.394, 5.606, 9.337], [-7.552, -1.869, 9.337], [-1.233, 2.669, 9.337], [-2.928, 0.267, 9.337], [-4.624, -2.136, 9.337], [-4.47, -0.445, 7.0], [-5.702, 2.224, 7.0], [-7.398, -0.178, 7.0], [-1.079, 4.36, 7.0], [-2.774, 1.958, 7.0], [-6.935, 4.894, 7.0], [-8.631, 2.492, 7.0], [-2.312, 7.03, 7.0], [-4.007, 4.627, 7.0], [-6.165, -2.847, 7.0], [-7.86, -5.25, 7.0], [-1.541, -0.712, 7.0], [-5.24, 7.296, 7.0]]}, "structure_after_dft": {"cell_A": [[-2.004, 10.411, 0.0], [-8.014, -6.941, 0.0], [0.0, 0.0, 31.489]], "symbols": ["In", "In", "Se", "Se", "In", "In", "Se", "Se", "In", "In", "Se", "Se", "In", "In", "Se", "Se", "In", "In", "Se", "Se", "In", "In", "Se", "Se", "In", "In", "Se", "Se", "Ag", "Ag", "Ag", "Ag", "Ag", "Ag", "Ag", "Ag", "Ag", "Ag", "Ag", "Ag", "Ag", "Ag", "Ag", "Ag", "Ag", "Ag", "Ag", "Ag", "Ag", "Ag", "Ag", "Ag", "Ag", "Ag", "Ag", "Ag", "Ag", "Ag", "Ag", "Ag", "Ag", "Ag", "Ag", "Ag", "Ag", "Ag", "Ag", "Ag", "Ag", "Ag", "Ag", "Ag", "Ag", "Ag", "Ag", "Ag", "Ag", "Ag", "Ag", "Ag", "Ag", "Ag", "Ag", "Ag", "Ag", "Ag", "Ag", "Ag", "Ag", "Ag", "Ag", "Ag", "Ag"], "positions_A": [[-7.646, 5.016, 23.102], [-7.627, 5.028, 20.301], [-7.657, 7.324, 24.383], [-7.644, 7.335, 18.95], [-9.65, 8.484, 23.095], [-9.65, 8.484, 20.292], [-9.642, 10.79, 24.383], [-9.663, 10.803, 18.965], [-5.65, 8.484, 23.124], [-5.656, 8.477, 20.332], [-5.652, 10.802, 24.387], [-5.637, 10.794, 19.019], [-7.65, 11.954, 23.1], [-7.664, 11.974, 20.299], [-7.648, 14.267, 24.372], [-7.65, 14.273, 18.935], [-1.635, 8.48, 23.132], [-1.627, 8.48, 20.344], [-1.629, 10.8, 24.39], [-1.648, 10.795, 19.036], [-3.639, 11.958, 23.132], [-3.649, 11.968, 20.342], [-3.639, 14.279, 24.383], [-3.638, 14.26, 18.965], [-5.644, 15.423, 23.101], [-5.649, 15.408, 20.3], [-5.649, 17.73, 24.387], [-5.642, 17.752, 19.023], [-0.003, -0.002, 16.305], [-1.238, 2.664, 16.299], [-2.931, 0.263, 16.304], [-4.623, -2.14, 16.294], [-6.325, -4.543, 16.29], [-2.468, 5.341, 16.289], [-4.162, 2.934, 16.283], [-5.856, 0.53, 16.286], [-7.554, -1.871, 16.276], [-3.701, 8.006, 16.305], [-5.396, 5.603, 16.282], [-7.094, 3.198, 16.288], [-8.79, 0.8, 16.297], [-8.631, 2.492, 14.003], [-7.86, -5.25, 14.003], [-1.541, -0.712, 14.003], [-5.24, 7.296, 14.003], [-6.935, 4.894, 14.003], [-1.079, 4.36, 14.003], [-2.774, 1.958, 14.003], [-4.47, -0.445, 14.003], [-6.165, -2.847, 14.003], [-2.312, 7.03, 14.003], [-4.007, 4.627, 14.003], [-5.702, 2.224, 14.003], [-7.398, -0.178, 14.003], [-7.244, 1.513, 11.712], [-8.477, 4.182, 11.712], [-2.158, 8.72, 11.712], [-3.853, 6.318, 11.712], [-5.548, 3.915, 11.712], [-7.706, -3.559, 11.712], [-1.387, 0.979, 11.712], [-3.082, -1.424, 11.712], [-4.778, -3.826, 11.712], [-8.939, -0.89, 11.712], [-2.62, 3.648, 11.712], [-4.315, 1.246, 11.712], [-6.011, -1.157, 11.712], [-5.857, 0.534, 9.415], [-7.09, 3.203, 9.415], [-8.785, 0.801, 9.415], [-2.466, 5.339, 9.415], [-4.161, 2.936, 9.415], [-6.319, -4.538, 9.415], [0.0, 0.0, 9.415], [-3.699, 8.008, 9.415], [-5.394, 5.606, 9.415], [-7.552, -1.869, 9.415], [-1.233, 2.669, 9.415], [-2.928, 0.267, 9.415], [-4.624, -2.136, 9.415], [-4.47, -0.445, 7.115], [-5.702, 2.224, 7.115], [-7.398, -0.178, 7.115], [-1.079, 4.36, 7.115], [-2.774, 1.958, 7.115], [-6.935, 4.894, 7.115], [-8.631, 2.492, 7.115], [-2.312, 7.03, 7.115], [-4.007, 4.627, 7.115], [-6.165, -2.847, 7.115], [-7.86, -5.25, 7.115], [-1.541, -0.712, 7.115], [-5.24, 7.296, 7.115]]}}], "notes_on_the_results": {"notes": ["in the slab's own method the sheet's conduction edge lies at +0.00 eV from the Fermi level, so with 0.1 eV of smearing electrons enter that band and hold the Fermi level there; the electron barrier uses HSE06's edge with its spin–orbit shift, which lies at +0.15 eV from that one", "some of the sheet's atoms lie about a bond's length from the contact's, so mixed states may lie in its gap"]}, "run_times": ["starting structure from the learned potential PET-MAD, 2 runs (80 to 93 atoms): 32 to 42 s each on 16 vCPUs (AMD EPYC).", "r²SCAN+rVV10 relaxation in our DFT code, 2 runs (80 to 93 atoms): 333 to 790 s each on 16 vCPUs (AMD EPYC).", "r²SCAN+rVV10 single point in our DFT code, 2 runs (80 to 93 atoms): 199 to 264 s each on 60 vCPUs (AMD EPYC).", "r²SCAN+rVV10 single points on the whole and its two parts in our DFT code, 2 runs (80 to 93 atoms): 274 to 368 s each on 16 vCPUs (AMD EPYC)."]}